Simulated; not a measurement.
{"formula": "MnSc2Se4", "space_group": "Fd-3m", "property": "surface energy and band edges", "of": {"face": "(1 1 0)", "terminations": ["Se, with Sc at 0.10 Å beneath it as cut", "MnScSe2, with Se at 1.87 Å beneath it as cut"]}, "method": {"name": "r²SCAN on a slab", "program": "dft"}, "notes": ["Those differ slightly, which adds to the error of any difference between the runs, and can by itself fail a check.", "The cut breaks 9.2 Sc–Se (2.71 Å) and 2.3 Mn–Se (2.53 Å) bonds per nm², for the two new faces together.", "The slab's two sides differ, so its energy and stress are their means, and any pair of numbers is in the order of the terminations.", "The slab is bare and stoichiometric. A learned potential (PET-OMat) chose its cut.", "The remaining notes are on the crystal's structure and ground state.", "r²SCAN can choose the wrong magnetic order, or give one to a crystal that really has none."], "caution": "Some of these results are doubtful; see the notes after them.", "structure": {"origin_choice": 2, "cell": {"a": 11.119}, "sites": [["Mn", "8a", 0.125, 0.125, 0.125], ["Sc", "16d", 0.5, 0.5, 0.5], ["Se", "32e", 0.2564, 0.2564, 0.2564]], "relaxed_in": "r²SCAN", "starting_structure": "a calculated one from the Materials Project", "slab": {"atoms": 84, "thickness_A": 23.6, "surface_cell": {"a": 7.86, "b": 11.12, "gamma": 90.0}}}, "values": {"mean_surface_energy_J_per_m2": null, "ionisation_energy_eV": null, "electron_affinity_eV": null}, "ground_state": {"method": "r²SCAN", "program": "dft", "energy_above_hull_meV_per_atom": 0, "magnetic_order": "antiferromagnetic"}, "notes_on_the_results": {"notes": ["As cut, the slab has an electric field inside, from a polar cut or from charge that passes between its sides, and it wasn't relaxed. Another termination of this face needn't have one. Such a field tilts a slab's levels, and makes its energy depend on its thickness. So its figures are unreliable, and none is given as a value.", "The remaining notes are on the crystal's structure and ground state.", "Without a U, the gap in r²SCAN of a compound with moments on an open d shell can be several times too narrow."], "on_the_method": {"known_error": "None applies, since it gives no value."}}, "run_times": {"this_property": ["The learned potential PET-OMat, first guess at the structure, which DFT may not use (28 atoms): 7 s on 4 vCPUs (AMD EPYC).", "The learned potential PET-OMat, screening and relaxations of candidate slabs, 4 runs: from 59 s (at most 96 atoms, 1 face) to 3.6 min (at most 138 atoms, 2 faces) on 16 vCPUs, summing to 8.8 min.", "r²SCAN single point, 21 runs (spin-polarised): from 26 s (28 atoms, 24 k-points) to 11 min (84 atoms, 35 k-points, cell with vacuum) on 16 vCPUs, summing to 60 min.", "r²SCAN single point, 2 runs (spin-polarised, cell with vacuum): 7.2 min (112 atoms, 28 k-points) and 8.3 min (84 atoms, 35 k-points) on 32 vCPUs (AMD EPYC).", "r²SCAN relaxation in a fixed cell, 8 runs (6 k-points, spin-polarised, cell with vacuum): from 2.4 min (56 atoms, 6 steps) to 13 min (112 atoms, 11 steps) on 16 vCPUs (AMD EPYC), summing to 43 min.", "r²SCAN single point with band energies, 5 runs (spin-polarised): from 14 s (28 atoms, 18 k-points, bands at 1 k-point) to 16 min (112 atoms, 6 k-points, bands at 17 k-points, cell with vacuum) on 16 vCPUs (AMD EPYC), summing to 44 min.", "HSE06 single point (28 atoms, 18 k-points, spin-polarised): 53 s on 32 vCPUs (AMD EPYC).", "HSE06 single point, 2 runs (56 atoms, spin-polarised, cell with vacuum): 45 min (2 k-points) and 96 min (6 k-points) on 32 vCPUs (AMD EPYC).", "r²SCAN single point (84 atoms, 6 k-points, spin-polarised, cell with vacuum): 28 min on 16 vCPUs (AMD EPYC).", "HSE06 single point, unfinished, 2 runs (56 atoms, 6 k-points, spin-polarised, cell with vacuum): 6.3 h each on 32 vCPUs (AMD EPYC).", "Together these used 533 vCPU-hours.", "These runs were for 6 cuts of its faces together."]}}